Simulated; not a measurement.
{"formula": "CaTiSiO5", "space_group": "C2/c", "property": "the elastic constants, and the bulk, shear and Young's moduli", "method": {"name": "small strains, starting from the crystal as relaxed in revPBE", "program": "our DFT code", "run_in": "revPBE", "as_run": ["Our DFT code strained the relaxed crystal, in revPBE."], "by_quantity": ["bulk modulus: revPBE, Hill's mean"], "in_general": "The cell is strained slightly along each independent direction, its atoms are relaxed, and the elastic constants are read from the stresses, in the ground state's own method and magnetic order. The moduli are Hill's means for a dense polycrystal at 0 K. They say how a perfect crystal gives at first, and nothing of when it yields or breaks. Our DFT code, VASP or ABINIT gives the forces and stresses, and our own scripts fit the constants to them. Outside our DFT code they also relax the atoms, and they correct VASP's stress for its cutoff."}, "notes": ["Our DFT code strained the relaxed crystal, in revPBE."], "structure": {"cell": {"a": 6.734, "b": 8.808, "c": 7.179, "beta": 114.24}, "sites": [["Ca", "4e", 0, 0.3271, 0.25], ["Ti", "4a", 0, 0, 0], ["Si", "4e", 0, 0.6794, 0.25], ["O", "4e", 0, 0.0674, 0.25], ["O", "8f", 0.0961, 0.2144, 0.6143], ["O", "8f", 0.1868, 0.4377, 0.9049]], "relaxed_in": "revPBE", "starting_structure": "a calculated one from the Materials Project"}, "values": {"bulk_modulus_in_GPa": 114, "shear_modulus_in_GPa": 70, "Young's_modulus_in_GPa": 174}, "notes_on_the_results": {"notes": ["Elastic constants in GPa (atoms relaxed under strains of about 1%, x along a and y in the plane of a and b): C₁₁ = 157, C₁₂ = 70.0, C₁₃ = 55.6, C₂₂ = 282, C₂₃ = 78.9, C₃₃ = 227, C₄₄ = 54.8, C₅₅ = 92.2, C₆₆ = 69.9, C₁₅ = 31.9, C₂₅ = 6.6, C₃₅ = −16.3, C₄₆ = 15.2.", "A polycrystal, by Hill's mean: bulk modulus 114 GPa, shear modulus 69.8 GPa, Young's modulus 174 GPa, Poisson's ratio 0.25."]}, "run_times": {"this_calculation": ["Our DFT code, revPBE relaxation in a fixed cell for the elastic constants, 9 runs (16 atoms, 96 k-points): from 6 s (5 steps) to 19 s (6 steps) on 16 vCPUs, summing to 93 s."]}}